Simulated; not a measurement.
{"formula": "ScNiSb", "space_group": "F-43m", "property": "point defect", "of": {"defect": "Sb vacancy"}, "method": {"name": "HSE06 supercell at one k-point, with the atoms held where r²SCAN left them after a search in PBEsol, and corrected for its size", "program": "VASP 6.6.1, with our DFT code for the band gap and the permittivities, and pydefect 0.10.1 for the correction", "known_error": "This sort of defect wasn't checked systematically, but donors' levels deeper than 0.1 eV were 0.3 eV from measured ones on average, and anion vacancies' 0.5 eV."}, "notes": ["Charges from +3 to −1 were calculated, in a supercell of 48 atoms whose images lie 10.5 Å apart. There, at one mean-value k-point, away from Γ, VASP relaxed eleven defect structures with PBEsol, and then, with r²SCAN, the best at each charge that the defect held. A relaxation stops, often at its first step in the second functional, once it is predicted to gain under 4 meV more in the first or 8 meV in the second, and that gain is counted. One that runs out of steps may have up to 50 meV left. The size correction (after Kumagai and Oba) uses a static permittivity of 21.", "This method has missed carriers that trap themselves on low-spin Co in its oxides, so it may miss one on Ni here, and a level near a band edge may in truth be deeper."], "caution": "Some of these results are doubtful; see the notes after them.", "structure": {"cell": {"a": 6.077}, "sites": [["Sc", "4a", 0, 0, 0], ["Ni", "4c", 0.25, 0.25, 0.25], ["Sb", "4b", 0.5, 0.5, 0.5]], "relaxed_in": "r²SCAN", "starting_structure": "a calculated one from the Materials Project"}, "values": {"host_band_gap_eV": 0.39}, "ground_state": {"method": "r²SCAN", "program": "our DFT code", "energy_above_hull_meV_per_atom": 0, "magnetic_order": "none"}, "notes_on_the_results": {"notes": ["VASP then ran HSE06 on two of the defect's structures and on the perfect cell, with the atoms held. Those are the states that were stable in r²SCAN or might become so, and the hybrid hasn't tested any other charge. The valence-band top is the perfect cell's highest level, moved by r²SCAN's step from its k-point to the true top, and the gap of 0.4 eV is HSE06's by our DFT code. These values leave out spin–orbit coupling, which narrows the ground state's gap by 0.03 eV.", "The study in r²SCAN has these doubts. A separate search, for the crystal's neutral vacancies, which our DFT code relaxed from a learned potential's guesses, found this defect lower, with a formation energy at the valence-band top of 2.63 eV at a charge of 0. So which charges are stable isn't settled, nor is any level or energy that this undercuts. The hybrid ran only on its structures, so a level beside a charge of +1 and 0 isn't settled here either.", "A carrier is widely spread in the hybrid. In so small a cell its exchange with itself and the size correction then make its level too deep, so that isn't settled.", "As the Fermi level rises through the gap, the defect's charge seems to go from +1 to 0. (+1/0) isn't settled, and came out 0.36 eV above the valence-band top and 0.03 eV below the conduction-band bottom. No negative state was found to be stable in the gap.", "Counting from the valence-band top, the study from r²SCAN's energies, in the same gap, has (+1/0) at 0.15 eV. Not all of that study's levels are settled.", "At a charge of +1, its 4 nearest Ni (at first 2.63 Å away) move about 0.1 Å outwards, and its 6 nearest Sc (at first 3.04 Å away) move by under 0.05 Å on average. At a charge of 0, with one unpaired electron and 47% of the atoms' spin on four Sc, its 4 nearest Ni (at first 2.63 Å away) move about 0.15 Å outwards, and its 6 nearest Sc (at first 3.04 Å away) move about 0.05 Å inwards.", "At a charge of 0 a carrier has a wide orbital, which in so small a cell gains up to 0.15 eV too much by exchange with itself, so it may be bound that much less.", "The remaining notes are on the crystal's structure and ground state.", "Without spin–orbit coupling, a narrow gap in r²SCAN of a compound of Sb, Te, Hg or Tl can be too wide as well as too narrow."]}, "run_times": {"this_property": ["Our DFT code, r²SCAN single point (3 atoms, 6×6×6 k-mesh): 3 s on 4 vCPUs (Intel Xeon Platinum 8488C).", "Our DFT code, HSE06 single point with band energies (3 atoms, 7×7×7 k-mesh, bands at 2 k-points): 16 s on 16 vCPUs (AMD EPYC).", "Our DFT code, r²SCAN single point with band energies (3 atoms, 7×7×7 k-mesh, bands at 4 k-points): 9 s on 4 vCPUs (AMD EPYC).", "Our DFT code, r²SCAN DFPT Γ-point phonons, permittivity and Born charges with their ground state (3 atoms, 7×7×7 k-mesh, further k-points of its own for the field's response): 14 s on 4 vCPUs (AMD EPYC).", "pydefect, finite-size charge corrections, 13 runs: 2 to 3 s each on 4 vCPUs, summing to 29 s.", "Its runs, timed or not, include those on the perfect crystal, and the semilocal search for the defect's structures."]}}